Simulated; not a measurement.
{"formula": "Pd8Ga2Te", "space_group": "C2/m", "property": "orbital make-up of the electronic states", "method": {"name": "r²SCAN, with Löwdin's projections of the states", "program": "our DFT code", "known_error": "In our tests on 61 crystals, our DFT code and VASP agreed within 0.05 eV on a centre and 1 point on a share nine times in ten, but another choice of orbitals often changes a share by 10 to 60% of itself, and typically moves a centre by 0.1 eV, or by 0.3 for an early metal's d and 0.7 for a metal's p."}, "notes": ["Our DFT code projects the states on free atoms' orbitals, made orthogonal by Löwdin's method, and our own script averages over energy, so counts and shares are approximate.", "A shell's centre is the mean energy of the middle 80% of its filled states, over all its element's atoms, and its marks are the means around their 10% and 90% points. Its count includes its share of the bonds, so a formally empty shell has one too.", "Energies are from the Fermi level, and states are counted down to −12 eV, or −17 for Ga 4s, Ga 4p, Te 5s and Te 5p. A shell may have gaps between its marks, so its centre is a mean and needn't be a level. Weight in a distant band can pull a mark far out, and the centre too.", "Densities of states are of both spins, and are converged to about 5%, except beside narrow peaks and in dips. Those at the Fermi level are averaged over about 0.1 eV, so beside a steep edge they take in its tail.", "The rest of the states lies in shells that aren't named, such as most elements' outer s, or in no orbital, as between the atoms. Most metals' empty p shells aren't projected on, so their neighbours' counts and shares take in part of that weight.", "These states are calculated without spin–orbit coupling, which would split Te 5p."], "structure": {"cell": {"a": 14.762, "b": 4.05, "c": 6.15, "beta": 109.06}, "sites": [["Pd", "4i", 0.0961, 0, 0.4674], ["Pd", "4i", 0.1718, 0, 0.9466], ["Pd", "4i", 0.306, 0, 0.7108], ["Pd", "4i", 0.4687, 0, 0.252], ["Ga", "4i", 0.3087, 0, 0.3122], ["Te", "2a", 0, 0, 0]], "relaxed_in": "r²SCAN", "starting_structure": "a calculated one from the Alexandria database"}, "values": {"filled_shells": {"Pd 4d": {"electrons_per_atom": 9.3, "centre_eV": -2.81, "lower_mark_eV": -4.8, "upper_mark_eV": -1.1}, "Ga 4s": {"electrons_per_atom": 1.2, "centre_eV": -7.18, "lower_mark_eV": -8.6, "upper_mark_eV": -1.9}, "Ga 4p": {"electrons_per_atom": 2.0, "centre_eV": -3.81, "lower_mark_eV": -5.7, "upper_mark_eV": -0.9}, "Te 5s": {"electrons_per_atom": 1.7, "centre_eV": -12.74, "lower_mark_eV": -13.3, "upper_mark_eV": -5.4}, "Te 5p": {"electrons_per_atom": 3.9, "centre_eV": -5.06, "lower_mark_eV": -6.5, "upper_mark_eV": -1.0}}, "states_at_the_fermi_level_per_eV_per_atom": 0.43, "mean_states_per_eV_per_atom_in_ranges_from_the_fermi_level": {"−1.5 to 0 eV": 0.93, "−0.3 to 0 eV": 0.42, "0 to 0.3 eV": 0.4, "0 to 1.5 eV": 0.31}, "shares_at_the_fermi_level_percent": {"Pd 4d": 55, "Ga 4p": 16, "Te 5p": 11, "Ga 4s": 3, "Te 5s": 2, "the rest": 13}, "states_at_the_fermi_level_per_eV_per_atom_of_its_element": {"Pd 4d": 0.33, "Ga 4s": 0.071, "Ga 4p": 0.38, "Te 5s": 0.092, "Te 5p": 0.54}}, "ground_state": {"method": "r²SCAN", "program": "our DFT code", "energy_above_hull_meV_per_atom": 16, "magnetic_order": "none"}, "notes_on_the_results": {"notes": ["Within 1.5 eV of the Fermi level the density of states, per eV and atom and averaged over about 0.1 eV, is highest (1.87) at −1.25 eV. Within 1.5 eV of the Fermi level it is lowest (0.22) at +1.45 eV."]}, "run_times": {"this_property": ["Our DFT code, r²SCAN single point with density of states (11 atoms, 486 k-points, 3,468-point k-mesh for the density of states): 95 s on 16 vCPUs (AMD EPYC)."]}}